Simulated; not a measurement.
{"formula": "CaLaRh", "space_group": "R-3m", "property": "optical response and colour of a metal", "method": {"name": "r²SCAN+rVV10", "program": "dft", "known_error": "In our tests on 21 metals, its reflectance near 633 nm missed the measured one by 4 percentage points in the median, but by 19 to 28 in copper, TiN and AuAl₂, and in an earlier test by 38 in VN."}, "notes": ["The spectrum is that of independent particles, without local fields or spin–orbit coupling. The free electrons' damping isn't calculated, but taken as 0.1 eV. The transitions between bands are smeared by 0.1 eV, and their lifetimes, which would smooth peaks and dips, are left out.", "A reflectance is a flat surface's at normal incidence, and the colour is that of its mirror reflection in daylight. They and ε are means over polarisations. The film is free-standing and has that mean ε, and the sunlight is AM1.5G. The sphere is far smaller than the wavelength, and a value for a range is a mean over photon energy. The dip is the lowest clear local minimum from 390 to 750 nm, and its place is only rough.", "Local fields would change ε most for light polarised perpendicular to its layers. r²SCAN+rVV10 misplaces the f levels of La, so the transitions from or to them are unreliable.", "The lowest plasmon is taken as the first energy at which ε₁ rises through zero with an ε₂ under 2, or under 5 if that zero is sharp. The strongest peak of energy loss can lie far higher. Over 8 eV ε₁ often grazes zero, so the plasmon can be many eV wide, and another zero could have counted. Its energy hasn't been tested against measurement."], "caution": "The crystal's structure or ground state is in some doubt; see the notes after the results.", "values": {"unscreened_plasma_energy_of_free_electrons_eV": 2.24, "least_unscreened_plasma_energy_over_polarisations_eV": 1.82, "polarisation_of_plasmon_and_onset": "across c", "lowest_plasmon_eV": 10.49, "interband_onset_eV": null, "reflectance_percent": {"450 nm": 47, "550 nm": 47, "633 nm": 50, "650 nm": 51}, "permittivity_at_633_nm": {"ε1": -1.1, "ε2": 14}, "dip_in_reflectance": {"wavelength_nm": 580, "reflectance_percent": 46}, "interband_ε2": {"0.5 eV": 60, "0.75 eV": 37, "1 eV": 28, "1.25 eV": 22, "1.5 eV": 17, "2 eV": 13, "3 eV": 9.4, "5 eV": 4.6}, "plasmonic_quality_−ε1/ε2_at_633_nm": 0.08, "colour_CIELAB": {"L*": 75, "a*": 0, "b*": 1, "C*": 1}, "sunlight_absorbed_by_an_opaque_piece_percent": 46, "daylight_through_a_10_nm_film_percent": 32, "width_of_hyperbolic_range_eV": 0.0, "absorption_of_a_small_sphere_in_water_um2_per_um3": {"400 to 700 nm": 21, "700 to 1350 nm": 7.3}, "mean_interband_ε2_from_800_to_2500_nm": 30}, "structure": {"cell": {"a": 4.125, "c": 38.2}, "sites": [["Ca", "6c", 0, 0, 0.1222], ["La", "6c", 0, 0, 0.2909], ["Rh", "6c", 0, 0, 0.4109]], "relaxed_in": "r²SCAN+rVV10", "starting_structure": "a calculated one from the Alexandria database"}, "ground_state": {"method": "r²SCAN+rVV10", "program": "dft", "energy_above_hull_meV_per_atom": 100, "magnetic_order": "none"}, "notes_on_the_results": {"notes": ["The free electrons' plasma energy is 2.24 eV (2.4 across c and 1.8 along c). The plasmon is given for light polarised across c, where the crystal conducts best. That polarisation's ε₁ first rises through zero at 1.53 eV, but with an ε₂ of 15 that is too damped to count as a plasmon. The lowest zero that is sharp, or has little loss, is the plasmon at 10.49 eV.", "Up to 8 eV, the mean ε₂ of the transitions between bands has a local peak of 4.2 at 6.7 eV. For light polarised across c, the ε₂ of the transitions between bands is already over 1 at 0.3 eV, the lowest energy that is looked at, so no onset is given. A clear window, in which it stays under 1 just above the plasmon, is looked for only where the plasmon lies under 5 eV.", "At 633 nm, by axis, ε is 0.63 + 15i across c and −4.5 + 12i along c. Depending on the polarisation, it reflects 48% across c and 54% along c, a contrast of 7 points by the unrounded values.", "The absorption of a small sphere of it in water has no strong, clear peak between 0.5 and 5 eV, but rises to 113 μm² per μm³ by 5 eV. The sphere's plasmon needs ε₁ near −3.5 and a small ε₂.", "From 1.53 eV to 2.42 eV, ε₁ is negative for one polarisation and positive for another, and that is the widest of several such stretches. But to count as hyperbolic it has to be larger in size than ε₂ in both, and no such range is 0.05 eV wide. Within that stretch it comes nearest at 2.16 eV, where ε is 2.1 + 14i across c and −1.8 + 11i along c.", "The remaining notes are on the crystal's structure and ground state.", "Another structure of this formula, one built by analogy with a form of LaMgRh, in space group Pnma, lies 22 meV per atom below the crystal."]}, "run_times": {"this_property": ["r²SCAN+rVV10 single point with independent-particle optics (6 atoms, 432 k-points, 134 bands, k·p interpolation between the k-points): 2.2 min on 4 vCPUs (Intel Xeon)."]}}